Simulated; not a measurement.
{"formula": "PdCu4Zn", "space_group": "C2/m", "property": "Bader charges", "method": {"name": "r²SCAN, with Bader's analysis of the density", "program": "our DFT code", "known_error": "In our tests on over 100 crystals, our DFT code's and VASP's mean charges of an element differed by 0.01 e in the median, and by about 0.3 e at most, in perchlorates, where our DFT code's match a calculation with all the electrons."}, "notes": ["A Bader charge is not an oxidation state: in a salt it's usually smaller, and in an alloy it also counts how the atoms share the space.", "Our own script averages the atoms' charges, and gives any maximum of the density on a bond between two like atoms of a non-metal or metalloid to those atoms.", "Electrons between the atoms, as in an electride, count as an atom's unless the density has a maximum there."], "values": {"mean_charges_e": {"Pd": -0.46, "Cu": 0.03, "Zn": 0.32}, "mean_basin_volumes_Å3": {"Pd": 15.9, "Cu": 11.7, "Zn": 11.5}}, "structure": {"cell": {"a": 8.203, "b": 3.704, "c": 5.155, "beta": 108.72}, "sites": [["Pd", "2a", 0, 0, 0], ["Cu", "4i", 0.3278, 0, 0.6617], ["Cu", "4i", 0.3333, 0, 0.1703], ["Zn", "2c", 0, 0, 0.5]], "relaxed_in": "r²SCAN", "starting_structure": "a calculated one from the Alexandria database"}, "ground_state": {"method": "r²SCAN", "program": "our DFT code", "energy_above_hull_meV_per_atom": 58, "magnetic_order": "none"}, "run_times": {"this_property": ["Our DFT code, r²SCAN single point with Bader charges (6 atoms, 1,200 k-points): 46 s on 4 vCPUs (AMD EPYC)."]}}